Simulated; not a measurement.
{"formula": "Ba2CuGa7", "space_group": "P-4m2", "property": "Bader charges", "method": {"name": "r²SCAN, with Bader's analysis of the density", "program": "our DFT code", "known_error": "In our tests on over 100 crystals, our DFT code's and VASP's mean charges of an element differed by 0.01 e in the median, and by about 0.3 e at most, in perchlorates, where our DFT code's match a calculation with all the electrons."}, "notes": ["Sites are numbered by element in the order of the structure's list, and are given only where an element's atoms differ by 0.05 e or more.", "A Bader charge is not an oxidation state: in a salt it's usually smaller, and in an alloy it also counts how the atoms share the space.", "Our own script averages the atoms' charges, and gives any maximum of the density on a bond between two like atoms of a non-metal or metalloid to those atoms.", "Electrons between the atoms, as in an electride, count as an atom's unless the density has a maximum there."], "values": {"mean_charges_e": {"Ba": 1.2, "Cu": -0.32, "Ga": -0.3}, "charges_of_unlike_sites_e": {"Ga1": -0.19, "Ga2": -0.22, "Ga3": -0.21, "Ga4": -0.4, "Ga5": -0.33}, "mean_basin_volumes_Å3": {"Ba": 25.8, "Cu": 18.5, "Ga": 21.1}}, "structure": {"cell": {"a": 4.484, "c": 10.843}, "sites": [["Ba", "2g", 0, 0.5, 0.248], ["Cu", "1a", 0, 0, 0], ["Ga", "1b", 0.5, 0.5, 0], ["Ga", "1c", 0.5, 0.5, 0.5], ["Ga", "1d", 0, 0, 0.5], ["Ga", "2g", 0, 0.5, 0.6326], ["Ga", "2g", 0, 0.5, 0.88]], "relaxed_in": "r²SCAN", "starting_structure": "a calculated one from the Alexandria database"}, "ground_state": {"method": "r²SCAN", "program": "our DFT code", "energy_above_hull_meV_per_atom": 28, "magnetic_order": "none"}, "run_times": {"this_property": ["Our DFT code, r²SCAN single point with Bader charges (10 atoms, 384 k-points): 30 s on 4 vCPUs (AMD EPYC)."]}}